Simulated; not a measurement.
{"formula": "CaBi2TeO8", "space_group": "Cmmm", "property": "orbital make-up of the electronic states", "method": {"name": "r²SCAN, with Löwdin's projections of the states", "program": "our DFT code", "known_error": "In our tests on 61 crystals, our DFT code and VASP agreed within 0.05 eV on a centre and 1 point on a share nine times in ten, but another choice of orbitals often changes a share by 10 to 60% of itself, and typically moves a centre by 0.1 eV, or by 0.3 for an early metal's d and 0.7 for a metal's p."}, "notes": ["Our DFT code projects the states on free atoms' orbitals, made orthogonal by Löwdin's method, and our own script averages over energy, so counts and shares are approximate.", "A shell's centre is the mean energy of the middle 80% of its filled states, over all its element's atoms, and its marks are the means around their 10% and 90% points. Its count includes its share of the bonds, so a formally empty shell has one too.", "What a shell has below the lowest energy that is counted, as in the 2s bands of N, O and F, is left out, so its count can be short.", "Energies are from the Fermi level, and states are counted down to −12 eV, or −17 for Bi 6s and Te 5s. A shell may have gaps between its marks, so its centre is a mean and needn't be a level. Weight in a distant band can pull a mark far out, and the centre too.", "Densities of states are of both spins, and are converged to about 5%, except beside narrow peaks and in dips. Those at the Fermi level are averaged over about 0.1 eV, so beside a steep edge they take in its tail.", "The rest of the states lies in shells that aren't named, such as most elements' outer s, or in no orbital, as between the atoms. Most metals' empty p shells aren't projected on, so their neighbours' counts and shares take in part of that weight.", "The empty d shell of Ca is projected on for the shares, and not for the counts.", "The d shell of Ca is wide enough to take in part of the neighbours' states, so its weight at the Fermi level can be too high.", "These states are calculated without spin–orbit coupling, which would split Bi 6p and Te 5p."], "caution": "The crystal's structure or ground state is in some doubt; see the notes after the results.", "values": {"filled_shells": {"Bi 6s": {"electrons_per_atom": 1.5, "centre_eV": -8.92, "lower_mark_eV": -11.3, "upper_mark_eV": -0.9}, "Bi 6p": {"electrons_per_atom": 1.2, "centre_eV": -4.92, "lower_mark_eV": -7.3, "upper_mark_eV": -3.2}, "Te 5s": {"electrons_per_atom": 0.7, "centre_eV": -10.48, "lower_mark_eV": -11.9, "upper_mark_eV": -7.1}, "Te 5p": {"electrons_per_atom": 1.3, "centre_eV": -6.27, "lower_mark_eV": -8.0, "upper_mark_eV": -4.3}, "O 2p": {"electrons_per_atom": 5.0, "centre_eV": -3.25, "lower_mark_eV": -6.7, "upper_mark_eV": -1.7}}, "states_at_the_fermi_level_per_eV_per_atom": 0.13, "mean_states_per_eV_per_atom_in_ranges_from_the_fermi_level": {"−1.5 to 0 eV": 0.16, "−0.3 to 0 eV": 0.13, "0 to 0.3 eV": 0.16, "0 to 1.5 eV": 0.11}, "shares_at_the_fermi_level_percent": {"O 2p": 65, "Bi 6s": 25, "Te 5p": 2, "Bi 6p": 2, "Ca 3d": 1, "Te 5s": 1, "the rest": 5}, "states_at_the_fermi_level_per_eV_per_atom_of_its_element": {"Ca 3d": 0.014, "Bi 6s": 0.2, "Bi 6p": 0.013, "Te 5s": 0.011, "Te 5p": 0.026, "O 2p": 0.13}}, "structure": {"cell": {"a": 6.997, "b": 7.084, "c": 6.887}, "sites": [["Ca", "2a", 0, 0, 0], ["Bi", "4l", 0, 0.5, 0.2507], ["Te", "2d", 0, 0, 0.5], ["O", "4i", 0, 0.3189, 0], ["O", "4j", 0, 0.2787, 0.5], ["O", "8o", 0.1837, 0, 0.2908]], "relaxed_in": "r²SCAN", "starting_structure": "a calculated one from the Alexandria database"}, "ground_state": {"method": "r²SCAN", "program": "our DFT code", "energy_above_hull_meV_per_atom": 109, "magnetic_order": "none"}, "notes_on_the_results": {"notes": ["Within 1.5 eV of the Fermi level the density of states, per eV and atom and averaged over about 0.1 eV, is highest (0.60) at the lower end of that range. Within 1.5 eV of the Fermi level it is lowest (0.000) at the upper end of that range.", "The remaining notes are on the crystal's structure and ground state.", "By the formula's charges, its Bi has a partly filled s shell, so in the real crystal those ions may split into two valences and open a gap. In our tests BaBiO₃, SrBiO₃ and BiO₂ were metals with one Bi site, but had gaps in lower forms with two."]}, "run_times": {"this_property": ["Our DFT code, r²SCAN single point with density of states, 2 runs (12 atoms, 245 k-points, 1,690-point k-mesh for the density of states): 20 to 21 s each on 16 vCPUs (AMD EPYC).", "Of these, the runs added for the analysis of the shells (methods run: r²SCAN) used 5.6 vCPU-minutes.", "Of these, the runs added for the analysis of the Fermi level (methods run: r²SCAN) used 5.3 vCPU-minutes.", "A calculation may also rest on runs that weren't added for it."]}}